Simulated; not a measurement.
{"formula": "Hf8C3N4", "space_group": "C2/m", "property": "plasma frequency and Fermi velocity", "method": {"name": "r²SCAN", "program": "The DFT code and BoltzTraP2 26.3.1", "known_error": "In our tests on 28 metals, its plasma frequencies missed the measured ones by 13% in the median and were mostly too high, most of all in the magnets Fe and FeSn, at 1.7 and 2.6 times the measured."}, "notes": ["BoltzTraP2 interpolated the bands from 14100 irreducible k-points. The sums over the Fermi surface are at 300 K, without spin–orbit coupling. The plasma frequency is Drude's, unscreened. All electrons are taken to have one mean free path λ, which isn't calculated. Correlations that make electrons heavier are left out."], "structure": {"cell": {"a": 9.125, "b": 9.148, "c": 6.46, "beta": 134.85}, "sites": [["Hf", "4g", 0, 0.2481, 0], ["Hf", "4h", 0, 0.2552, 0.5], ["Hf", "4i", 0.2541, 0, 0.4995], ["Hf", "4i", 0.2549, 0, 0.0116], ["C", "2a", 0, 0, 0], ["C", "4f", 0.25, 0.25, 0.5], ["N", "2b", 0, 0.5, 0], ["N", "2d", 0, 0.5, 0.5], ["N", "4e", 0.25, 0.25, 0]], "relaxed_in": "r²SCAN", "starting_structure": "a calculated one from the Alexandria database"}, "values": {"plasma_frequency_eV": 3.85, "rms_fermi_velocity_1e5_m_per_s": 6.39, "resistivity_times_mean_free_path_1e-16_ohm_m2": 22.3, "lowest_plasma_frequency_eV": 3.64, "highest_plasma_frequency_eV": 4.07, "resistivity_times_mean_free_path_along_best_axis_1e-16_ohm_m2": 19.4, "resistivity_times_mean_free_path_along_worst_axis_1e-16_ohm_m2": 25.8}, "ground_state": {"method": "r²SCAN", "program": "dft", "energy_above_hull_meV_per_atom": 25, "magnetic_order": "none"}, "notes_on_the_results": {"notes": ["The plasma frequency is 4.07 eV at 22° from the normal to the bc plane, 3.82 along b and 3.64 at 22° from c, with a root mean square of 3.85. On their own k-mesh, these sums have 0.18 states per eV and atom at the Fermi level.", "The resistivity times λ is 19.4 × 10⁻¹⁶ Ω m² at 18° from a, 22.6 along b and 25.8 at 18° from the normal to the ab plane, with a harmonic mean of 22.3."]}, "run_times": {"this_property": ["r²SCAN single point with band energies, 4 runs (15 atoms, 6×6×6 k-mesh): from 43 s (bands at 100 k-points) to 79 s (bands at 320 k-points) on 4 vCPUs, summing to 4.2 min.", "r²SCAN single point with band energies, 10 runs (15 atoms, 6×6×6 k-mesh): from 19 s (bands at 320 k-points) to 1.8 min (bands at 1,578 k-points) on 16 vCPUs (AMD EPYC), summing to 11 min.", "r²SCAN single point with band energies, 8 runs (15 atoms, 6×6×6 k-mesh): from 4 s (bands at 320 k-points) to 6 s (bands at 1,762 k-points) on one H100 GPU, summing to 40 s.", "BoltzTraP2, band interpolation and Boltzmann transport, 4 runs (15 atoms, 5 bands): from 6 s (100 irreducible k-points) to 23 s (2,112 irreducible k-points) on 4 vCPUs (AMD EPYC), summing to 46 s.", "BoltzTraP2, band interpolation and Boltzmann transport, 2 runs (15 atoms, 5 bands): 2.5 min (6,315 irreducible k-points) and 10 min (14,100 irreducible k-points) on 32 vCPUs.", "Together these used 9.9 vCPU-hours and 40 s of an H100."]}}